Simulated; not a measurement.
{"what": "The least recoil energy that knocks CuO off a surface, as in sputtering and in the ion step of plasma atomic layer etching", "surface": "bare Cu(111), then modified (added O: 6 in the cell, or 9.1 per nm²)", "kick": "It's given to the group CuO, led by its Cu, with ligands that it shared with its neighbours, along the outward normal. All its atoms get the same velocity, whereas a real collision usually hits one. Of a recoil of the Cu alone, only 80% would be the motion of the group as a whole, so its threshold could be quite different.", "series": "Other records change the material, its ending, the modifier, its coverage, the kicked atoms or the angle.", "method": "Born–Oppenheimer molecular dynamics in plane-wave PAW DFT, with r²SCAN in VASP, a cutoff of 400 eV and no dipole correction. It has a shifted 2×2 mesh, Gaussian smearing of 0.2 eV, whose free energy it follows, and the PAW files Cu and O.", "search": "The kicked atoms are given one common velocity, and the rest start still, at 0 K. Velocity Verlet moves them on VASP's forces, with no thermostat and a time step that keeps each move under about 0.1 Å. As bonds stretch, the electrons are solved again from spin-polarised starts, and a lower state is taken. A trial near the threshold then goes back to about where that state became the lower. The energy that it still gains is added to the outward motion of the kicked atoms and their ligands. A trial ends once the leading atom has turned back, or has come clear, with whatever it carries, by 2.5 Å more than the covalent radii's sum and at least 4 Å, or by 0.8 Å less once it's over the whole slab and pulled by under 0.2 eV/Å. One that does neither in 1.6 ps or 700 steps, or that nears the slab's next image, counts as not leaving. One that is clear counts as leaving if it has energy to spare. That is its kinetic energy along the normal, less the binding that remains and the numerical drift of the total energy, of which a hot molecule, or one with atoms that weren't kicked, is charged only its rise's share. The binding comes from the slab and the fragment calculated apart, each neutral and as it stands. Kicks are tried until one that takes it off and one that doesn't lie within 6%. That assumes that a stronger kick never does less, which can fail where the atom runs into others or can take them with it. Where that seemed likely, a weaker kick was tried too.", "limits": "This is one site and one direction, and counts only the first flight. What leaves is taken to be neutral, and the electrons stay in their lowest state that was found. Their total spin is free to change, which a real flight may be too quick for, and would then cost more. There are no vibrations, which would spread the threshold, and no spin–orbit coupling, which would lower it for a heavy open-shell atom. It isn't the ion energy at which sputtering begins, since an ion passes on only part of its energy, and that has to be turned outwards.", "check_against_measurements": "Three thresholds in r²SCAN were checked against electron-beam damage. A threshold's largest part is the energy to free an atom, which was checked by 24 elements' cohesive energies, without zero-point or spin–orbit terms. In r²SCAN those are a mean of 0.36 eV (6%) off, and the differences between elements 0.51 eV (25%), of which 94% have the right sign. The three thresholds meet the marks that were set beforehand, but those differences miss theirs, of 20%, so a comparison between elemental solids is rough. Cu's own cohesive energy is 3.86 eV, 10.7% over the measured one (Kittel, 2005). Its bonds to other elements weren't checked.", "slab": "Cu₆₀O₆, over 66 Å². The slab was cut from the bulk crystal, with 5 atomic layers. The lowest 2 are held at the bulk's places. The modified layer is the lowest, in r²SCAN+rVV10 in our DFT code, of those that learned potentials proposed after 8,594 trial structures. A plasma leaves a layer that is less ordered, and often thicker. Its lattice is r²SCAN+rVV10's, from our DFT code. Its free atoms were relaxed in r²SCAN in VASP, to a largest force of 0.04 eV/Å.", "threshold_in_r²SCAN": {"eV": 10.6, "between_eV": [10.51, 11.09], "found": "where the spare energy vanishes, by interpolation", "the_Cu_leaves_just_above_it_as": "CuO", "ratio_to_the_frozen_removal_energy": 1.38}, "the_kicked_atoms": {"about": "In r²SCAN, before the kick. Bonds are judged by distance, up to 1.25 times the covalent radii's sum, but none is counted between a compound's cations, and only one for an H on a non-metal. Bader's charges scatter by about 0.1 e between like atoms.", "kicked_mass_Da": 79.5, "depth_of_the_Cu_under_the_highest_atom_Å": 0.75, "bonds_to_the_rest_Å": {"Cu–Cu": [2.48, 2.48, 2.71, 2.8, 2.95, 2.96], "Cu–O": [1.83], "O–Cu": [1.83, 1.83]}, "bonds_within_the_group_Å": {"Cu–O": [1.81]}, "Bader_charges_e": {"the_kicked_Cu": 0.62, "the_whole_group": -0.42, "mean_of_the_atoms_that_hold_it": {"Cu": 0.49, "O": -0.99}}}, "frozen_removal_energy": {"about": "The energy to take the kicked atoms far away with every atom frozen, theirs and the slab's, as single points on the r²SCAN structure. The slab and the free atoms are each neutral, and each the lowest that a few starting spins led to. The other methods start from r²SCAN's electronic states, and only rVV10 has long-range dispersion. Nothing relaxes, so it's more than a desorption energy.", "eV": {"r²SCAN": 7.71, "r²SCAN+rVV10": 8.0, "PBEsol": 7.81, "RPBE": 5.89}, "the_methods": "agree that it costs energy", "spread_eV": 2.11, "spread_%_of_r²SCAN's": 27.4, "moments_in_r²SCAN_μB": {"free CuO": 1, "the slab that is left": 0.0}}, "trials_in_r²SCAN": [{"kick_eV": 10.51, "outcome": "CuO comes clear, but would fall back", "after_fs": 243, "steps_calculated": 91, "highest_rise_of_the_group's_centre_Å": 4.71, "binding_that_remains_eV": 0.07, "spare_eV": -0.21, "gained_by_changes_of_spin_state_eV": 0.04, "drift_of_the_total_energy_%_of_the_kick": 6.6}, {"kick_eV": 11.09, "outcome": "CuO leaves", "after_fs": 149, "steps_calculated": 67, "highest_rise_of_the_group's_centre_Å": 4.39, "binding_that_remains_eV": 0.07, "spare_eV": 1.08, "gained_by_changes_of_spin_state_eV": 0.02, "drift_of_the_total_energy_%_of_the_kick": 5.1}], "the_slowest_flight_that_left": {"about": "In r²SCAN, after the kick of 11.09 eV. The rise, the kinetic energy and the pull are along the normal, for the centre of mass of the kicked atoms with any ligands that hung on them, less any that have broken away. Their moment is that within the PAW spheres, which hold only part of it.", "columns": ["fs", "rise_Å", "kinetic_energy_eV", "the_cell's_potential_energy_eV", "pull_back_eV_per_Å", "moment_μB"], "rows": [[10.03, 0.51, 9.96, 1.1, 3.7, 0.0], [21.1, 1.03, 8.01, 2.66, 3.72, 0.0], [32.97, 1.52, 6.34, 4.13, 3.41, 0.64], [48.4, 2.08, 4.54, 5.52, 3.05, 0.75], [63.94, 2.55, 3.2, 6.47, 2.45, 0.78], [81.58, 3.0, 2.33, 7.28, 1.49, 0.79], [106.34, 3.55, 1.77, 8.2, 0.57, 0.83], [128.87, 4.0, 1.61, 8.48, 0.14, 0.85]], "hardest_pull_eV_per_Å": 3.83, "at_a_rise_of_Å": 0.77, "as_CuO_comes_clear": {"angle_from_the_normal_deg": 19, "kinetic_energy_of_its_sideways_motion_eV": 0.19, "kinetic_energy_of_its_rotation_and_vibration_eV": 0.29, "kinetic_energy_of_the_slab_eV": 1.2, "largest_move_of_an_atom_of_the_slab_Å": 1.29}}, "tests_of_the_method": {"The frozen removal energy in r²SCAN on a shifted 4×4 mesh": {"eV": 7.72, "difference_eV": 0.02, "difference_%": 0.2}}, "structure": {"about": "In Å, with atoms counted from 0.", "cell": [[8.721, 0.0, 0.0], [-4.36, 7.553, 0.0], [0.0, 0.0, 24.8]], "symbols": ["Cu", "Cu", "Cu", "Cu", "Cu", "Cu", "Cu", "Cu", "Cu", "Cu", "Cu", "Cu", "Cu", "Cu", "Cu", "Cu", "Cu", "Cu", "Cu", "Cu", "Cu", "Cu", "Cu", "Cu", "Cu", "Cu", "Cu", "Cu", "Cu", "Cu", "Cu", "Cu", "Cu", "Cu", "Cu", "Cu", "Cu", "Cu", "Cu", "Cu", "Cu", "Cu", "Cu", "Cu", "Cu", "Cu", "Cu", "Cu", "Cu", "Cu", "Cu", "Cu", "Cu", "Cu", "Cu", "Cu", "Cu", "Cu", "Cu", "Cu", "O", "O", "O", "O", "O", "O"], "positions": [[-1.454, 2.518, 2.0], [-1.454, 5.035, 2.0], [-3.634, 6.294, 2.0], [0.727, 1.259, 2.0], [0.727, 3.776, 2.0], [2.907, 0.0, 2.0], [2.907, 2.518, 2.0], [2.907, 5.035, 2.0], [0.727, 6.294, 2.0], [5.087, 1.259, 2.0], [5.087, 3.776, 2.0], [7.267, 0.0, 2.0], [-0.727, 1.259, 4.056], [-0.727, 3.776, 4.056], [-2.907, 5.035, 4.056], [1.454, 0.0, 4.056], [1.454, 2.518, 4.056], [-0.727, 6.294, 4.056], [3.634, 1.259, 4.056], [3.634, 3.776, 4.056], [1.454, 5.035, 4.056], [5.814, 0.0, 4.056], [5.814, 2.518, 4.056], [3.634, 6.294, 4.056], [0.002, -0.003, 6.126], [0.001, 2.511, 6.197], [-2.195, 3.779, 6.183], [-2.171, 6.272, 6.146], [2.17, 1.257, 6.164], [-0.018, 5.008, 6.168], [4.351, -0.003, 6.127], [4.349, 2.506, 6.16], [2.168, 3.771, 6.183], [2.177, 6.282, 6.105], [6.539, 1.256, 6.112], [4.354, 5.025, 6.177], [-3.613, 6.208, 8.166], [0.679, 1.29, 8.306], [-1.453, 2.498, 8.215], [-1.447, 4.976, 8.29], [2.953, 0.004, 8.215], [0.755, 3.77, 8.357], [0.688, 6.28, 8.152], [5.097, 1.234, 8.238], [2.905, 2.52, 8.264], [2.897, 5.052, 8.272], [7.234, -0.033, 8.166], [5.056, 3.709, 8.298], [-3.279, 4.585, 10.721], [-0.669, 0.888, 12.226], [-2.053, 1.261, 10.199], [-6.406, 3.846, 10.32], [-0.776, 6.591, 10.542], [-0.414, 3.381, 10.656], [1.804, 6.297, 10.219], [4.386, 2.304, 10.321], [2.09, 1.419, 11.331], [4.126, 6.996, 10.251], [1.066, 7.755, 12.119], [3.216, 5.685, 12.165], [-1.483, 4.873, 10.308], [-2.863, 7.534, 9.556], [-0.536, 8.264, 11.379], [-1.78, -0.352, 12.978], [3.854, 4.09, 11.531], [0.482, 2.195, 11.727]], "held_atoms": [0, 1, 2, 3, 4, 5, 6, 7, 8, 9, 10, 11, 12, 13, 14, 15, 16, 17, 18, 19, 20, 21, 22, 23], "kicked_atoms": [49, 65], "direction_of_the_kick": [0, 0, 1], "moves_of_over_0.2_Å_by_the_end_of_the_trial_at_11.09_eV": {"Cu 37": [0.03, -0.03, 0.37], "Cu 39": [-0.03, 0.03, 0.21], "Cu 40": [-0.12, 0.02, 0.23], "Cu 49": [0.77, 0.28, 4.53], "Cu 50": [0.08, -0.01, 0.19], "Cu 51": [-0.05, -0.14, 0.2], "Cu 53": [0.29, -0.24, -0.21], "Cu 55": [-0.05, -0.17, 0.14], "Cu 56": [-1.17, 0.07, 0.55], "Cu 57": [0.07, 0.11, 0.25], "Cu 58": [0.16, 0.04, 0.13], "Cu 59": [-0.02, 0.21, 0.08], "O 61": [0.0, 0.42, 0.87], "O 62": [0.2, -0.11, 0.12], "O 63": [0.16, 0.18, 0.07], "O 64": [-0.05, 0.2, -0.09], "O 65": [-0.11, -2.26, 3.84]}}, "run_times": ["r²SCAN relaxation in VASP (66 atoms): 2,244 s on 32 vCPUs (AMD EPYC).", "single point in VASP (r²SCAN), 6 runs (64 to 66 atoms): 352 to 1,290 s each on 32 vCPUs (AMD EPYC, Intel Xeon).", "single points of a free atom or molecule in VASP, in several spin states (r²SCAN), 3 runs (2 atoms): 108 to 269 s each on 16 vCPUs (AMD EPYC, Intel Xeon).", "a leg of a r²SCAN trajectory in VASP, 13 runs (66 atoms): 2,343 to 7,793 s each on 32 vCPUs (AMD EPYC, Intel Xeon).", "single points in VASP (r²SCAN, r²SCAN+rVV10, PBEsol, RPBE), 2 runs (64 to 66 atoms): 523 to 641 s each on 32 vCPUs (AMD EPYC).", "single points of a free atom or molecule in VASP, in several spin states (r²SCAN, r²SCAN+rVV10, PBEsol, RPBE) (2 atoms): 191 s on 16 vCPUs (AMD EPYC).", "r²SCAN single point in VASP, with Bader's charges by critic2 (66 atoms): 312 s on 32 vCPUs (AMD EPYC)."]}